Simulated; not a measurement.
{"formula": "CaPdPb", "space_group": "P-62m", "property": "optical response and colour of a metal", "method": {"name": "r²SCAN", "program": "dft", "known_error": "In our tests on 21 metals, its reflectance near 633 nm missed the measured one by 4 percentage points in the median, but by 19 to 28 in copper, TiN and AuAl₂, and in an earlier test by 38 in VN."}, "notes": ["The spectrum is that of independent particles, without local fields or spin–orbit coupling. The free electrons' damping isn't calculated, but taken as 0.1 eV. The transitions between bands are smeared by 0.1 eV, and their lifetimes, which would smooth peaks and dips, are left out.", "A reflectance is a flat surface's at normal incidence, and the colour is that of its mirror reflection in daylight. They and ε are means over polarisations. The film is free-standing and has that mean ε, and the sunlight is AM1.5G. The sphere is far smaller than the wavelength, and a value for a range is a mean over photon energy. The dip is the lowest clear local minimum from 390 to 750 nm, and its place is only rough.", "The lowest plasmon is taken as the first energy at which ε₁ rises through zero with an ε₂ under 2, or under 5 if that zero is sharp. The strongest peak of energy loss can lie far higher. Over 8 eV ε₁ often grazes zero, so the plasmon can be many eV wide, and another zero could have counted. Its energy hasn't been tested against measurement.", "The remaining notes are on the crystal's structure and ground state.", "A real form can lie above another if it is made at high pressure or temperature. DFT can also misrank two forms, as r²SCAN puts rutile above anatase, and hcp Co above bcc."], "caution": "The crystal's structure or ground state is in some doubt; see the notes after the results.", "values": {"unscreened_plasma_energy_of_free_electrons_eV": 3.69, "least_unscreened_plasma_energy_over_polarisations_eV": 3.35, "polarisation_of_plasmon_and_onset": "along c", "lowest_plasmon_eV": 10.29, "interband_onset_eV": null, "reflectance_percent": {"450 nm": 49, "550 nm": 61, "633 nm": 54, "650 nm": 52}, "permittivity_at_633_nm": {"ε1": 2.5, "ε2": 24}, "dip_in_reflectance": {"wavelength_nm": 400, "reflectance_percent": 39}, "interband_ε2": {"0.5 eV": 27, "0.75 eV": 30, "1 eV": 43, "1.25 eV": 31, "1.5 eV": 20, "2 eV": 26, "3 eV": 8.6, "5 eV": 5.6}, "colour_CIELAB": {"L*": 82, "a*": -6, "b*": 9, "C*": 11}, "sunlight_absorbed_by_an_opaque_piece_percent": 43, "daylight_through_a_10_nm_film_percent": 24, "width_of_hyperbolic_range_eV": 0.0, "absorption_of_a_small_sphere_in_water_um2_per_um3": {"400 to 700 nm": 21, "700 to 1350 nm": 5.7}, "mean_interband_ε2_from_800_to_2500_nm": 31}, "structure": {"cell": {"a": 7.925, "c": 3.842}, "sites": [["Ca", "3f", 0.3977, 0, 0], ["Pd", "1a", 0, 0, 0], ["Pd", "2d", "1/3", "2/3", 0.5], ["Pb", "3g", 0.7283, 0, 0.5]], "relaxed_in": "r²SCAN", "starting_structure": "a measured one from the Crystallography Open Database"}, "ground_state": {"method": "r²SCAN", "program": "dft", "energy_above_hull_meV_per_atom": 6, "magnetic_order": "none"}, "notes_on_the_results": {"notes": ["The free electrons' plasma energy is 3.69 eV (3.3 across c and 4.3 along c). The plasmon is given for light polarised along c, where the crystal conducts best. That polarisation's ε₁ first rises through zero at 0.90 eV, but with an ε₂ of 29 that is too damped to count as a plasmon. The lowest zero that is sharp, or has little loss, is the plasmon at 10.29 eV.", "Up to 8 eV, the mean ε₂ of the transitions between bands has local peaks of 43 at 1.0 eV and 26 at 2.0 eV. For light polarised along c, the ε₂ of the transitions between bands is already over 1 at 0.3 eV, the lowest energy that is looked at, so no onset is given. A clear window, in which it stays under 1 just above the plasmon, is looked for only where the plasmon lies under 5 eV.", "At 633 nm, by axis, ε is 5.1 + 20i across c and −2.6 + 33i along c. Depending on the polarisation, it reflects 50% across c and 63% along c, a contrast of 12 points by the unrounded values.", "Between 0.5 and 5 eV, a small sphere of it in water absorbs with its most prominent peak at 2.96 eV, where its cross-section for each volume is 37 μm² per μm³ and ε is −2.5 + 6.0i for the polarisation that absorbs most. By 5 eV that cross-section has risen further, to 96. The sphere's plasmon needs ε₁ near −3.5 and a small ε₂.", "From 0.53 eV to 0.89 eV, ε₁ is negative for one polarisation and positive for another, and that is the widest of several such stretches. But to count as hyperbolic it has to be larger in size than ε₂ in both, and no such range is 0.05 eV wide. Within that stretch it comes nearest at 0.68 eV, where ε is 14 + 30i across c and −16 + 36i along c.", "The remaining notes are on the crystal's structure and ground state.", "The crystal lies 6 meV per atom above another structure of this formula, one from the Materials Project in space group Pnma."]}, "run_times": {"this_property": ["r²SCAN single point with independent-particle optics (9 atoms, 396 k-points, 89 empty bands, k·p interpolation between the k-points): 98 min on 4 vCPUs (AMD EPYC)."]}}